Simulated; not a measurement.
{"formula": "IrF6", "space_group": "Pnma", "property": "electric field gradients and quadrupole couplings", "method": {"name": "r²SCAN+rVV10", "program": "dft", "known_error": "These runs use the DFT code's usual PAW data, as the ground state did."}, "notes": ["The gradients are for atoms at rest. Vzz is the tensor's principal value of largest size. A coupling is the size of eQVzz/h, for the isotope's tabulated quadrupole moment Q (Stone, IAEA, INDC(NDS)-0833, 2021). A site's number counts its element's sites in the structure's order.", "Spin–orbit coupling is left out, which can move the gradients at and beside Ir. In our tests it moved some heavy elements' by next to nothing, and Bi's in Bi₂Se₃ by over half.", "The gradient at Ir depends on how its open d shell is filled, which spin–orbit coupling, left out here, can change. In our tests on four salts of Fe with nearly degenerate d orbitals, the splittings were mostly 1.6 to 3 times too large.", "The remaining notes are on the crystal's structure and ground state.", "Without a U, the gap in r²SCAN+rVV10 of a compound with moments on an open d shell can be several times too narrow.", "With spin–orbit coupling a gap in r²SCAN+rVV10 is usually too narrow, so it needn't be nearer the real one than the gap without.", "The magnetic orders were compared without spin–orbit coupling, which is strong on Ir, and can change which is lowest.", "r²SCAN+rVV10 can choose the wrong magnetic order, or give one to a crystal that really has none."], "caution": "The crystal's structure or ground state is in some doubt; see the notes after the results.", "values": {"sites": {"Ir": {"Vzz_1e21_V_per_m2": 0.51, "asymmetry": 0.13, "Vzz_axis": "towards a neighbouring F", "isotope": "191Ir", "quadrupole_coupling_size_MHz": 10.1, "highest_NQR_line_MHz": 5.06}, "F1": {"Vzz_1e21_V_per_m2": 16.4, "asymmetry": 0.01}, "F2": {"Vzz_1e21_V_per_m2": 16.4, "asymmetry": 0.02}, "F3": {"Vzz_1e21_V_per_m2": 16.3, "asymmetry": 0.01}, "F4": {"Vzz_1e21_V_per_m2": 16.3, "asymmetry": 0.01}}}, "structure": {"cell": {"a": 9.14, "b": 8.365, "c": 4.84}, "sites": [["Ir", "4c", 0.1268, 0.25, 0.0877], ["F", "4c", 0.0077, 0.25, 0.7799], ["F", "4c", 0.2453, 0.25, 0.3967], ["F", "8d", 0.0115, 0.0941, 0.247], ["F", "8d", 0.2423, 0.0942, 0.9293]], "relaxed_in": "r²SCAN+rVV10", "starting_structure": "a measured one from the Crystallography Open Database"}, "ground_state": {"method": "r²SCAN+rVV10", "program": "dft", "energy_above_hull_meV_per_atom": 0, "magnetic_order": "antiferromagnetic"}, "notes_on_the_results": {"notes": ["Among the atoms of Ir, Vzz lies along 2 different directions.", "By Löwdin's projections in the DFT code, Ir's d orbitals hold 6.15 electrons, and dxy + dx²−y² − (dxz + dyz)/2 − dz² is 0.00, with z along the axis of Vzz. These counts move charge from anions to cations, so they compare only between sites with like neighbours, and to about 0.03 electron. A positive imbalance makes Vzz more positive, but uneven p orbitals, which aren't counted, often outweigh it.", "The gradient at Ir is less sure than the known error says.", "The gradients are those of the magnetic state, whose order, uneven filling of the orbitals or slight distortion can give a site a gradient or an asymmetry that the structure's symmetry forbids. Where it makes a site's atoms differ, the largest is given. Vzz runs from +0.45 to +0.51 at Ir. An NQR line leaves out the hyperfine field of that order, which would split it.", "The remaining notes are on the crystal's structure and ground state.", "Its volume ends 7% smaller than in the measured structure from which it began. The calculation leaves out thermal and zero-point expansion.", "The ground state's band edges weren't searched for again with spin–orbit coupling, so its gap with that may be too wide."]}, "run_times": {"this_property": ["r²SCAN+rVV10 single point with electric field gradients (56 atoms, 48 k-points, spin-polarised): 50 s on 16 vCPUs (Intel Xeon).", "r²SCAN+rVV10 single point (56 atoms, 48 k-points, spin-polarised): 1.8 min on 16 vCPUs (AMD EPYC).", "Together these used 43 vCPU-minutes."]}}